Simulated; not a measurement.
{"formula": "Zr5MoN6", "space_group": "C2/m", "property": "electric field gradients and quadrupole couplings", "method": {"name": "r²SCAN", "program": "dft", "known_error": "In our tests on 74 crystals, 83 quadrupole couplings of various elements lay typically 10% from the measured ones, and within 25% four times in five, though small ones can be far off."}, "notes": ["The gradients are for atoms at rest. Vzz is the tensor's principal value of largest size. A coupling is the size of eQVzz/h, for the isotope's tabulated quadrupole moment Q (Stone, IAEA, INDC(NDS)-0833, 2021). A site's number counts its element's sites in the structure's order."], "caution": "Some of these results are doubtful; see the notes after them.", "structure": {"cell": {"a": 5.568, "b": 9.664, "c": 5.543, "beta": 109.32}, "sites": [["Zr", "2a", 0, 0, 0], ["Zr", "4g", 0, 0.3408, 0], ["Zr", "4h", 0, 0.1658, 0.5], ["Mo", "2d", 0, 0.5, 0.5], ["N", "4i", 0.2447, 0, 0.7475], ["N", "8j", 0.2466, 0.1701, 0.2469]], "relaxed_in": "r²SCAN", "starting_structure": "a calculated one from the Alexandria database"}, "values": {"sites": {"Zr1": {"Vzz_1e21_V_per_m2": 1.03, "asymmetry": 0.37, "isotope": "91Zr", "quadrupole_coupling_size_MHz": 4.37, "highest_NQR_line_MHz": 1.28}, "Zr2": {"Vzz_1e21_V_per_m2": 0.67, "asymmetry": 0.78, "isotope": "91Zr", "quadrupole_coupling_size_MHz": 2.85, "highest_NQR_line_MHz": 0.78}, "Zr3": {"Vzz_1e21_V_per_m2": -0.52, "asymmetry": 0.69, "isotope": "91Zr", "quadrupole_coupling_size_MHz": 2.22, "highest_NQR_line_MHz": 0.62}, "Mo": {"Vzz_1e21_V_per_m2": null}, "N1": {"Vzz_1e21_V_per_m2": 2.04, "asymmetry": 0.1, "Vzz_axis": "along its bonds to Mo and Zr", "isotope": "14N", "quadrupole_coupling_size_MHz": 1.01, "highest_NQR_line_MHz": 0.782}, "N2": {"Vzz_1e21_V_per_m2": 1.97, "asymmetry": 0.09, "Vzz_axis": "along its bonds to Mo and Zr", "isotope": "14N", "quadrupole_coupling_size_MHz": 0.974, "highest_NQR_line_MHz": 0.752}}}, "ground_state": {"method": "r²SCAN", "program": "dft", "energy_above_hull_meV_per_atom": 65, "magnetic_order": "none"}, "notes_on_the_results": {"notes": ["In 10²¹ V/m², Vzz comes out as −0.35 (asymmetry 0.56) at Mo. That isn't given as a value, since it changes much with the k-points.", "By Löwdin's projections, N1's p orbital along the axis of Vzz holds 1.37 electrons, and the two across it 1.43 each on average; N2's p orbital along the axis of Vzz holds 1.38 electrons, and the two across it 1.44 each on average. These counts move charge from anions to cations, so they compare only between sites with like neighbours, and to about 0.03 electron. In our tests an imbalance of under 0.2 electron followed the gradient poorly.", "At Zr1, Zr2 and Zr3, a coarser mesh of k-points may change the gradient by up to a quarter, or by 0.04 × 10²¹ V/m² where it is small."]}, "run_times": {"this_property": ["r²SCAN single point with electric field gradients, 2 runs (12 atoms): 11 s (600 k-points) and 21 s (1,584 k-points) on 16 vCPUs (AMD EPYC).", "r²SCAN single point (12 atoms, 600 k-points): 17 s on 16 vCPUs (AMD EPYC).", "Together these used 13 vCPU-minutes."]}}